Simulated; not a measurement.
{"molecule": "InHMeCl", "what": "The cross section and rate for the ionisation of chlorohydrido(methyl)indium by electrons, with its polarisability, in the gas", "formula": "CH4ClIn", "ligands": {"Me": "methyl"}, "about": "Each species is calculated as one molecule in vacuum, in its lowest form found. Molecules are chosen to fill series, and some have never been made.", "series": ["The ions of MHMeCl, in the gas"], "method": {"structure": "The lowest form found of the neutral, a singlet, from starts that the learned potential OrbMol-v2 proposed. It was relaxed in ωB97X-D3(BJ), in PySCF.", "cross_section": "The binary-encounter-Bethe (BEB) model of Kim and Rudd (Phys. Rev. A 50, 3954), a formula with no fitted constant, on the binding and kinetic energies of Hartree–Fock orbitals from PySCF 2.15.1. Those are in def2-TZVP. The level with the largest share (97%) of the orbital that ωB97X-D3(BJ)'s ion lacks is moved to ωB97M-V's vertical ionisation energy, as is any that lies above that, and the others keep Hartree–Fock's energies, which are often too deep. The rates depend strongly on those levels, so they're rougher than the peak. It's the total over all the ions that a collision gives, but leaves out excitation followed by autoionisation. Orbitals of like energies are listed together. Atoms beyond Ne have that basis uncontracted, and SBKJC core potentials, after Huo and Kim (Chem. Phys. Lett. 319, 576). Ionisation from those cores is left out.", "on_G₀W₀'s_levels": "The same sum, on ωB97X-D3(BJ)'s orbitals in that basis, with their binding energies from PySCF's G₀W₀ (density-fitted, by analytic continuation), and with no level moved. Each estimates a band of the photoelectron spectrum, without spin–orbit coupling, though beyond about 20 eV a real band often breaks up into satellites. Levels that DFT puts deeper than 40 eV only keep DFT's energies, and are marked so. A level's make-up is Löwdin's, in the free atoms' orbitals.", "dipole_and_polarisability": "ωB97M-V without its VV10 term, in PySCF, with all electrons in x2c-TZVPPall and diffuse functions. The polarisability is the electronic part alone, from the dipole in small static fields."}, "checks_against_measurements": ["On 13 measured peak cross sections of main-group molecules (etchants, CO2 and halides of Si, Ga, Ge and Sn), BEB on Hartree–Fock's levels is off by a mean of 1.54 Å² (20.6%), and it misses the limits that were set beforehand (20% in values, 50% in their differences, and 85% of those with the right sign). Its mean signed error is -9.8%, and its largest is 3.71 Å². Its differences between related molecules are 38% off, and 10 of the 11 that are clearly not zero have the right sign. On those 13, BEB on G₀W₀'s levels is off by 22.7%, and misses the limits too. On 7 more (alcohols, oxides of nitrogen and C2H2), which are too few to judge, the two are off by 12.5% and 20.6%, or 16.1% and 19.5% with a rough value for SiMe4.", "The rates, and the cross sections away from the peak, aren't checked.", "On 240 measured photoelectron bands up to 20 eV, of 50 small closed-shell molecules with no metal (matched in order), G₀W₀ is off by a mean of 0.24 eV (1.6%) and at most 1.0 eV, which passes the limit of 3% that was set beforehand. On 58 measured first bands of closed shells, many with heavy atoms, G₀W₀ is off by a mean of 0.15 eV (1.3%) and at most 0.5 eV, which passes the limit of 3% that was set beforehand. Radicals' aren't checked.", "On 16 measured polarisabilities (of hydrides, halides, three metallocenes and OsO4), ωB97M-V is off by a mean of 0.31 Å³ (3.6%), which passes the limit of 6% that was set beforehand, as do its trends. It had no case like this one, so this counts as unchecked."], "vertical_ionisation_energy_eV": {"ωB97M-V": 10.23, "PBE0-D3(BJ)": 9.91, "r²SCAN-D4": 9.74, "B2GP-PLYP-D3(BJ)": 10.15, "CCSD(T)": 10.26}, "Hartree–Fock_orbitals_[binding_eV,kinetic_eV,electrons]": [[10.7, 27.6, 2, "moved to the ionisation energy"], [11.8, 22.5, 2], [11.8, 25.8, 2], [12.2, 21.5, 2], [15.1, 19.8, 2], [15.3, 25.8, 4], [25.2, 41.3, 2], [27.4, 58.7, 2], [28.6, 119.7, 8], [29.4, 77.0, 2], [97.9, 89.6, 6], [145.2, 59.7, 2], [305.5, 435.9, 2]], "BEB_cross_section_Å²": {"12 eV": 0.292, "15 eV": 1.6, "20 eV": 4.15, "30 eV": 7.32, "50 eV": 9.98, "70 eV": 10.5, "100 eV": 10.2, "200 eV": 8.14, "500 eV": 4.87, "1000 eV": 2.99}, "its_peak": {"eV": 72, "Å²": 10.5}, "BEB_rate_coefficient_for_Maxwellian_electrons_m³_per_s": {"kT = 2 eV": {"value": 2.4e-16, "with_the_methods'_highest_and_lowest_ionisation_energies": [2.4e-16, 2.8e-16]}, "kT = 3 eV": {"value": 2.1e-15, "with_the_methods'_highest_and_lowest_ionisation_energies": [2.1e-15, 2.3e-15]}, "kT = 5 eV": {"value": 1.4e-14, "with_the_methods'_highest_and_lowest_ionisation_energies": [1.4e-14, 1.5e-14]}, "kT = 10 eV": {"value": 7.4e-14, "with_the_methods'_highest_and_lowest_ionisation_energies": [7.4e-14, 7.7e-14]}}, "on_G₀W₀'s_levels": {"G₀W₀_levels_[binding_eV,kinetic_eV,electrons,make-up]": [[10.3, 28.0, 2, "47% Cl 3p, 29% C 2p"], [11.1, 22.8, 2, "95% Cl 3p"], [11.2, 27.1, 2, "65% Cl 3p"], [11.6, 22.1, 2, "49% Cl 3p, 23% H 1s"], [14.4, 20.6, 2, "39% In 5s, 21% Cl 3p"], [14.5, 26.4, 4, "58% C 2p, 37% H 1s"], [22.3, 45.5, 2, "43% C 2s, 35% H 1s"], [23.6, 71.3, 2, "49% In 4d, 42% Cl 3s"], [25.1, 117.4, 8, "96% In 4d"], [25.3, 62.4, 2, "49% In 4d, 45% Cl 3s"], [85.7, 89.9, 6, "100% In 4p", "DFT's"], [128.8, 60.5, 2, "99% In 4s", "DFT's"], [279.6, 435.5, 2, "99% C 1s", "DFT's"]], "BEB_cross_section_Å²": {"12 eV": 0.458, "15 eV": 1.97, "20 eV": 4.71, "30 eV": 8.22, "50 eV": 11.0, "70 eV": 11.5, "100 eV": 11.1, "200 eV": 8.88, "500 eV": 5.3, "1000 eV": 3.25}, "its_peak": {"eV": 71, "Å²": 11.5}, "BEB_rate_coefficient_for_Maxwellian_electrons_m³_per_s": {"kT = 2 eV": 2.9e-16, "kT = 3 eV": 2.5e-15, "kT = 5 eV": 1.7e-14, "kT = 10 eV": 8.4e-14}, "agreement": "Its first level, at 10.33 eV, is 1% above ωB97M-V's vertical ionisation energy. Its peak is 10% above that on Hartree–Fock's levels, and its rate at kT = 3 eV is 19% above theirs."}, "in_ωB97M-V": {"dipole_moment_D": 3.35, "mean_polarisability_Å³": 9.61}, "atoms_in_ωB97X-D3(BJ)_Å": "In 0.000 0.000 0.000; H 0.351 -0.894 -1.406; C 0.436 1.943 0.739; H -0.489 2.409 1.079; H 0.908 2.574 -0.014; H 1.104 1.853 1.598; Cl -1.282 -1.231 1.532", "run_times": ["ωB97X-D3(BJ) relaxations of a neutral species, with its vibrations, and its single points in four functionals and with spin–orbit coupling, and its ions at that structure, its Hartree–Fock orbitals and its dipole in small fields, in PySCF (7 atoms): 363 s on 4 vCPUs (AMD EPYC).", "ωB97X-D3(BJ) single points of a neutral and its cation, with the neutral's Hartree–Fock orbitals and G0W0 levels, in PySCF (7 atoms): 37 s on 4 vCPUs (Intel Xeon)."]}